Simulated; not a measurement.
{"film": "amorphous HfAl₂O₅", "guest": "Cs", "charge": "+1", "method": "Plane-wave PAW DFT in our DFT code, at Γ, in fixed periodic cells with one added atom of the guest. Many starts were proposed by a learned potential, and r²SCAN found every structure here, with a cutoff of 330 eV, coarse grids and a held total spin. Energies are single points at those structures, with a free spin and the program's search for lower electronic states, in r²SCAN, r²SCAN+rVV10 and PBEsol at 570 eV, and in HSE06 and DD-PBE0 at 510 eV. (The cutoffs are smooth, and the program's warnings quote their upper ends, 10% higher.) Another method may prefer another site, spin or path than r²SCAN's. DD-PBE0 is PBE0 with 1/ε∞ of exact exchange, here 0.3. A full shell with a wide gap was tested for a magnetic state only in r²SCAN. There is no spin–orbit coupling, and no thermal or zero-point term. A cell's highest filled and lowest empty Kohn–Sham levels are given where they lie at the guest, shifted for its images, which can put them outside the gap.", "cells": "The film is modelled by 6 periodic cells, with no surface, which were chosen from 8 for a low energy and a wide gap. First the learned potential PET-MAD-S 1.6 quenched them from the melt at a median rate of about 70 K/ps, with springs to keep hot anions from pairing. r²SCAN, in an earlier build of our DFT code, then aged each by keeping whichever of over 100 local disturbances lowered it, and r²SCAN+rVV10 relaxed it to zero stress. This record uses 2 of them.", "check_against_measurements": "This film and charge haven't been checked. In the method's main check, which it missed, singly charged ions' barriers in SiO₂ and As₂Se₃ were about a quarter too low. Six looser comparisons were from 56% too low to 31% too high, and four disputed or doubtful measurements were missed by factors of 2 to 9.", "known_errors": "Cells' barriers scatter by a median 21% of their mean. A missed chain leaves a barrier too high, and a missed site too low. Searched twice as hard from another seed, 11 barriers under 2.8 eV moved by a mean of 7% (37% at worst). Higher ones are usually too high: 11 moved by a mean of 12% (39% at worst), mostly downwards. The RPA, at r²SCAN's structures, differed from 113 full shells' barriers by a mean of 4%, and VASP's r²SCAN from 14 barriers by 1%. In cells four times as large, 9 barriers at charge +1 moved by a mean of 1.4%, and 3 other saddles weren't found again. Real films have rarer and deeper traps, and other defects, than a few small cells do.", "film_alone": {"atoms_in_a_cell": {"Al": 28, "Hf": 14, "O": 70}, "density_g_per_cm3": 5.83, "r²SCAN_permittivity_at_Γ_as_a_median_of_three_cells": {"static": 13.56, "optical": 3.38}, "gap_at_Γ_eV": {"r²SCAN": 4.77, "r²SCAN+rVV10": 4.72, "PBEsol": 4.12, "HSE06": 5.89, "DD-PBE0": 7.15}}, "definitions": "A cell's barrier is the highest top on the lowest chain of hops found that takes the guest from its lowest site to a site at least 10 Å away, and counts from the lowest site. The search, in r²SCAN, pulled the guest from the low sites in many directions, ran elastic bands between some of them, converged the saddles that mattered, and relaxed to both sides of each. The other methods were run only at the first site and r²SCAN's one or two highest tops, so they can miss their own highest. It's that atom's own barrier, with no field and no other defect. The charge is the whole cell's, and the barrier has no correction for its images. The film's strain energy is that of its atoms as they stand, with the guest taken away, over the untouched film. Its lasting change compares the last site with the first, each emptied and relaxed. Two of the film's atoms count as bonded up to 0.33 Å over their covalent radii's sum, unless both are Si, Ge, B or P and they share two or more N, O or C neighbours. A bond is listed as broken or made only if their distance also changes by over 0.5 Å, and a metal's contacts with metals, Si or Ge aren't listed.", "this_charge's_mean_energy_over_the_stablest_at_mid-gap_eV": {"r²SCAN": 0.0, "HSE06": 0.0}, "mean_barrier_eV": {"r²SCAN": 4.69, "r²SCAN+rVV10": 4.7, "PBEsol": 4.24, "HSE06": 4.63, "DD-PBE0": 4.69}, "methods_spread_percent_of_r²SCAN's": 10, "methods_agree_on_the_cells'_order": true, "rates": {"about": "log₁₀ of the rate a second of such a move, from each method's mean barrier, with an assumed prefactor of 10¹³ a second, no field, and the film and the charge unchanged. An error of 0.2 eV is 1.5 powers of ten at 400 °C.", "100 °C": {"r²SCAN": -50.3, "r²SCAN+rVV10": -50.5, "PBEsol": -44.3, "HSE06": -49.5, "DD-PBE0": -50.3, "r²SCAN's_slowest_and_fastest_cells": [-56.2, -44.6]}, "400 °C": {"r²SCAN": -22.1, "r²SCAN+rVV10": -22.2, "PBEsol": -18.7, "HSE06": -21.7, "DD-PBE0": -22.1, "r²SCAN's_slowest_and_fastest_cells": [-25.4, -18.9]}}, "by_cell": {"cell 1": {"search": "4 paths that a learned potential proposed, 163 pulls and 3 bands met 83 sites and 22 converged saddles, in 8,535 force calls, of which the last 4,659 gained little or nothing.", "barrier_eV": {"r²SCAN": 5.13, "r²SCAN+rVV10": 5.1, "PBEsol": 4.64, "HSE06": 5.16, "DD-PBE0": 5.25}, "r²SCAN": {"lowest_site": {"film's_bonds_changed": {"broken": {"Al–O": 8, "Hf–O": 4}, "made": {"Al–O": 6, "Hf–O": 3}}, "neighbours_Å": "O 2.63, O 2.66, O 2.67, O 2.73, O 2.83, O 2.84, Al 2.92, Al 2.93, O 2.97, O 2.98, O 3.32, O 3.48", "guest's_Bader_charge_e": 0.8, "cell's_moment_μB": 0, "highest_filled_level": {"over_the_film's_valence_edge_eV": -0.05, "share_on_the_guest": 0.07}, "film's_strain_energy_eV": 0.93, "atoms_within_3.6_Å_of_the_guest_xyz": "O 1.53 0.92 -1.93; O 2.46 -0.82 0.60; O -2.53 -0.64 -0.60; O -1.86 0.52 1.92; O 0.34 -1.33 2.47; O -1.86 2.15 0.12; Al 2.81 0.38 -0.69; Al -1.80 -2.27 -0.47; O 2.23 1.95 0.09; O -0.03 -2.97 -0.31; Al -3.07 0.69 0.60; Al -1.42 2.31 1.87; Al 1.37 2.68 -1.35; O 0.33 2.61 2.03; O -1.80 -2.36 1.53; Al -1.62 -0.94 2.81; O 1.24 -1.80 -2.71; Al 1.21 -0.13 -3.27; O -1.36 -2.23 -2.33"}, "highest_top": {"distance_from_the_lowest_site_Å": 10.7, "film's_bonds_changed_since_then": {"broken": {"Al–O": 10, "Hf–O": 6}, "made": {"Al–O": 10, "Hf–O": 9}}, "neighbours_Å": "O 2.51, O 2.61, O 2.63, Al 2.71, O 2.71, O 2.81, O 2.95, Hf 3.00, O 3.06, O 3.19, O 3.31, O 3.50", "guest's_Bader_charge_e": 0.74, "cell's_moment_μB": 0, "lowest_empty_level": {"over_the_film's_valence_edge_eV": 4.06, "share_on_the_guest": 0.04}, "film's_strain_energy_eV": 4.57, "atoms_within_3.6_Å_of_the_guest_xyz": "O 1.38 0.94 -1.88; O -2.06 0.54 1.51; O 2.40 -1.07 -0.06; Al -1.46 -1.20 1.94; O 0.44 -1.87 1.92; O -1.71 -2.18 0.47; Al -2.67 1.22 0.04; O -1.74 2.06 -1.20; Hf 0.44 2.77 -1.08; Al 1.43 -2.65 0.50; O 0.78 -2.71 -1.20; Al 2.61 -0.40 -1.71; O -0.92 -0.85 -2.93; O -0.43 3.18 0.78; O 2.92 1.53 1.16"}, "hops": [{"top_eV": 1.95, "neighbours_at_the_top_Å": "O 2.59, O 2.66, O 2.67, O 2.75, O 2.79, O 2.89, O 2.97, O 3.05, O 3.19, O 3.36", "next_site_eV": 1.03, "neighbours_there_Å": "O 2.70, O 2.79, O 2.83, O 2.88, O 2.92, Al 3.00, O 3.02, O 3.06, O 3.09, O 3.16, O 3.46", "guest_moves_Å": 2.8, "film's_largest_move_Å": 1.9, "lesser_sites_passed": 5}, {"top_eV": 3.35, "neighbours_at_the_top_Å": "O 2.52, O 2.56, O 2.75, O 2.88, O 2.92, Hf 2.93, O 2.97, O 3.00, Hf 3.05, O 3.12", "next_site_eV": 1.71, "neighbours_there_Å": "O 2.64, O 2.70, O 2.75, O 2.79, O 2.87, O 2.87, O 2.90, Al 2.98, Hf 3.00, Hf 3.02, O 3.05, O 3.18, O 3.19", "guest_moves_Å": 2.9, "film's_largest_move_Å": 1.8, "lesser_sites_passed": 2}, {"top_eV": 2.86, "neighbours_at_the_top_Å": "O 2.68, O 2.69, O 2.77, O 2.80, O 2.87, O 2.91, Hf 2.97, Al 2.98, O 3.00, O 3.00, O 3.00, O 3.31, O 3.50", "next_site_eV": 1.94, "neighbours_there_Å": "O 2.69, O 2.71, O 2.79, O 2.81, O 2.85, O 2.91, O 2.94, Hf 2.97, Al 2.98, O 3.01, O 3.11, O 3.36", "guest_moves_Å": 0.2, "film's_largest_move_Å": 1.9, "lesser_sites_passed": 1}, {"top_eV": 2.33, "neighbours_at_the_top_Å": "O 2.68, O 2.68, O 2.73, O 2.85, O 2.88, O 2.93, O 2.94, Hf 2.96, O 2.98, O 3.03, O 3.39", "next_site_eV": 1.94, "neighbours_there_Å": "O 2.67, O 2.67, O 2.70, O 2.84, O 2.88, O 2.91, O 2.91, Hf 2.91, O 2.91, O 3.07, O 3.45", "guest_moves_Å": 0.1, "film's_largest_move_Å": 1.3, "lesser_sites_passed": 1}, {"top_eV": 2.96, "neighbours_at_the_top_Å": "O 2.46, O 2.54, O 2.57, O 2.74, O 2.77, O 3.09, O 3.27, O 3.55", "next_site_eV": 1.41, "neighbours_there_Å": "O 2.56, O 2.78, O 2.79, O 2.84, O 2.91, O 2.95, O 2.95, Hf 2.99, O 3.05, O 3.06, Hf 3.10, O 3.12, O 3.14, Hf 3.15", "guest_moves_Å": 3.2, "film's_largest_move_Å": 1.5, "lesser_sites_passed": 1}, {"top_eV": 5.13, "neighbours_at_the_top_Å": "O 2.51, O 2.61, O 2.63, Al 2.71, O 2.71, O 2.81, O 2.95, Hf 3.00, O 3.06, O 3.19, O 3.31, O 3.50", "next_site_eV": 4.33, "neighbours_there_Å": "O 2.64, O 2.64, O 2.67, O 2.71, O 2.71, O 2.74, Al 2.81, O 2.94, Hf 3.00", "guest_moves_Å": 3.8, "film's_largest_move_Å": 1.4}], "film's_bonds_changed_at_the_end": {"broken": {"Al–O": 10, "Hf–O": 6}, "made": {"Al–O": 9, "Hf–O": 9}}, "lasting_change_in_the_film_eV": 0.06}}, "cell 2": {"search": "7 paths that a learned potential proposed, 183 pulls and 6 bands met 93 sites and 36 converged saddles, in 9,987 force calls, of which the last 4,860 gained little or nothing.", "barrier_eV": {"r²SCAN": 4.26, "r²SCAN+rVV10": 4.29, "PBEsol": 3.85, "HSE06": 4.11, "DD-PBE0": 4.13}, "r²SCAN": {"lowest_site": {"film's_bonds_changed": {"broken": {"Al–O": 2, "Hf–O": 9}, "made": {"Al–O": 4, "Hf–O": 6}}, "neighbours_Å": "O 2.68, O 2.77, O 2.78, O 2.80, O 2.82, O 2.87, O 2.88, O 2.99, O 3.07, O 3.12, Hf 3.15", "guest's_Bader_charge_e": 0.81, "cell's_moment_μB": 0, "highest_filled_level": {"over_the_film's_valence_edge_eV": -0.26, "share_on_the_guest": 0.03}, "film's_strain_energy_eV": 1.1, "atoms_within_3.6_Å_of_the_guest_xyz": "O -1.57 -0.35 2.14; O -2.35 1.25 -0.78; O 1.96 1.55 1.20; O -0.79 2.38 1.24; O -1.05 -2.32 -1.23; O 1.96 -2.03 -0.50; O 0.05 -0.56 -2.82; O 2.48 0.63 -1.55; O 0.75 -0.15 2.98; O 0.37 -2.68 1.55; Hf -1.97 0.08 -2.46; Al 2.57 1.96 -0.40; Al -0.43 -1.65 2.82; Al 2.34 0.34 2.37; Hf 0.71 -2.74 -2.02; Hf -0.78 1.32 3.16; Al 3.09 -1.03 -1.37; O 1.38 3.28 -0.49"}, "highest_top": {"distance_from_the_lowest_site_Å": 9.1, "film's_bonds_changed_since_then": {"broken": {"Al–O": 4, "Hf–O": 6}, "made": {"Al–O": 5, "Hf–O": 7}}, "neighbours_Å": "O 2.44, O 2.52, O 2.68, O 2.75, O 3.05, O 3.19, O 3.28", "guest's_Bader_charge_e": 0.79, "cell's_moment_μB": 0, "highest_filled_level": {"over_the_film's_valence_edge_eV": 0.02, "share_on_the_guest": 0.12}, "film's_strain_energy_eV": 4.18, "atoms_within_3.6_Å_of_the_guest_xyz": "O -0.73 1.32 1.92; O -0.68 -0.91 -2.24; O 1.64 -1.05 1.84; O 2.58 -0.55 -0.78; Al 0.41 0.14 2.97; O -0.99 -1.05 2.68; Hf 1.38 -1.28 -2.42; O -1.78 -2.65 0.02; Hf -1.09 1.42 -2.66; O 0.87 0.89 -3.00; O -1.51 2.70 -1.09; O -3.32 0.69 0.75; Hf -2.20 -2.11 -1.82; Al 3.27 -1.05 0.92"}, "hops": [{"top_eV": 1.73, "neighbours_at_the_top_Å": "O 2.55, O 2.58, O 2.65, O 2.71, O 2.90, O 2.93, Hf 2.96, O 2.97, O 3.10, O 3.10", "next_site_eV": 1.41, "neighbours_there_Å": "O 2.51, O 2.77, O 2.79, O 2.82, Al 2.90, O 2.91, Al 2.95, O 2.96, O 2.97, Al 3.02, O 3.22, O 3.55", "guest_moves_Å": 4.0, "film's_largest_move_Å": 1.1, "lesser_sites_passed": 1}, {"top_eV": 2.6, "neighbours_at_the_top_Å": "O 2.65, O 2.71, O 2.71, O 2.76, O 2.78, O 2.80, O 2.81, O 2.90, Al 3.00, O 3.23", "next_site_eV": 2.36, "neighbours_there_Å": "O 2.64, O 2.68, O 2.69, O 2.89, O 2.98, O 3.02, O 3.08, O 3.08, Al 3.14, O 3.16, O 3.22, O 3.46", "guest_moves_Å": 2.2, "film's_largest_move_Å": 1.7}, {"top_eV": 2.62, "neighbours_at_the_top_Å": "O 2.59, O 2.65, O 2.67, O 2.92, O 2.93, O 2.98, O 3.06, Al 3.10, O 3.10, O 3.14, O 3.30, O 3.37", "next_site_eV": 2.23, "neighbours_there_Å": "O 2.62, O 2.63, O 2.67, O 2.95, O 2.98, O 2.99, O 3.05, O 3.12, Al 3.13, O 3.22, O 3.35, O 3.36", "guest_moves_Å": 0.1, "film's_largest_move_Å": 1.2, "lesser_sites_passed": 1}, {"top_eV": 4.26, "neighbours_at_the_top_Å": "O 2.44, O 2.52, O 2.68, O 2.75, O 3.05, O 3.19, O 3.28", "next_site_eV": 2.34, "neighbours_there_Å": "O 2.62, O 2.77, O 2.78, O 2.79, O 2.80, O 2.83, O 2.91, O 2.98, O 3.09, Hf 3.16, O 3.28", "guest_moves_Å": 5.2, "film's_largest_move_Å": 0.9}], "film's_bonds_changed_at_the_end": {"broken": {"Al–O": 5, "Hf–O": 1}, "made": {"Al–O": 2, "Hf–O": 3}}, "lasting_change_in_the_film_eV": 1.98}}}, "doubts": ["Some of these results are doubtful; see the notes after them."], "notes_on_the_results": {"doubts": ["In cell 2 the guest leaves the film damaged, so a lower way probably exists, which may be a collective one."]}, "run_times": ["further relaxations at one charge, in r²SCAN at the searches' cutoff, in our DFT code, 2 runs (113 atoms): 59 to 89 s each on one H100.", "a stretch of the search for hops, in r²SCAN at the searches' cutoff, in our DFT code, 4 runs (113 atoms): 310 to 563 s each on one H100.", "searches for saddles and their ends with a learned potential, and not DFT, 4 runs (113 atoms): 373 to 666 s each on one shared H100.", "saddles from proposed paths, in r²SCAN at the searches' cutoff, in our DFT code, 2 runs (113 atoms): 96 to 179 s each on one H100.", "single points in r²SCAN, with the search for lower states, in our DFT code, 8 runs (112 to 113 atoms): 124 to 586 s each on 8 vCPUs (AMD EPYC 9755).", "single points in r²SCAN, then r²SCAN+rVV10, then PBEsol, with the search for lower states, in our DFT code, 4 runs (113 atoms): 124 to 184 s each on 8 vCPUs (AMD EPYC 9755).", "single points in HSE06, then DD-PBE0, with the search for lower states, in our DFT code, 4 runs (113 atoms): 16 to 19 s each on one H100.", "relaxations of the film with the guest taken out, in r²SCAN at the searches' cutoff, in our DFT code, 2 runs (112 atoms): 174 to 321 s each on 4 vCPUs (AMD EPYC 9755)."]}